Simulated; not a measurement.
{"formula": "GaSb", "space_group": "P4_2/mnm", "property": "band gap under pressure", "method": {"name": "r²SCAN+rVV10, from cells of slightly less and more volume with the shape and atoms relaxed, at 0 K", "program": "dft", "known_error": "In our tests of r²SCAN on nine mostly stiff crystals without moments, the gap's dE/d ln V was on average 1.0 eV from the measured one and its dE/dP 7 meV per GPa, though a soft crystal's error per GPa can be many times that."}, "notes": ["The remaining notes are on the crystal's structure and ground state.", "With spin–orbit coupling a gap in r²SCAN+rVV10 is usually too narrow, so it needn't be nearer the real one than the gap without."], "caution": "Some of these results are doubtful; see the notes after them.", "structure": {"cell": {"a": 7.459, "c": 4.32}, "sites": [["Ga", "4f", 0.1751, 0.1751, 0], ["Sb", "4g", 0.1829, 0.8171, 0]], "relaxed_in": "r²SCAN+rVV10", "starting_structure": "a calculated one from the Alexandria database"}, "values": {"gap_slope_with_pressure_meV_per_GPa": 10.4, "gap_slope_with_log_volume_eV": -0.53, "least_direct_gap_slope_with_log_volume_eV": -7.48, "hydrostatic_bulk_modulus_GPa": 50.9}, "measured": ["Measured on GaSb (zincblende, F-43m): bulk modulus 57 GPa.", "Measured on GaSb (zincblende, F-43m): pressure slope of the gap 145 meV/GPa.", "Measured on GaSb (F-43m): pressure slope of the gap 147 meV/GPa (direct).", "Measured on GaSb (F-43m): pressure slope of the gap 140 meV/GPa (direct)."], "ground_state": {"method": "r²SCAN+rVV10", "program": "dft", "energy_above_hull_meV_per_atom": 92, "band_gap_eV": 0.39, "band_gap_with_spin_orbit_eV": 0.17, "magnetic_order": "none"}, "notes_on_the_results": {"notes": ["With 1% less and more volume (steps of 0.01 in ln V), and the shape and atoms relaxed, the pressure changes by +0.52 and −0.50 GPa, which is a bulk modulus of 50.9 GPa. Each 1% of volume changes a by 0.37% and c by 0.27%.", "The r²SCAN+rVV10 gap changes by +5 meV when squeezed and by −5 meV when stretched, so dE/d ln V is −0.53 eV and dE/dP is 10.4 meV per GPa.", "The least direct gap changes by +75 meV when squeezed and by −75 meV when stretched, so its dE/d ln V is −7.48 eV and its dE/dP is 146.9 meV per GPa.", "Its elastic constants didn't settle whether the structure is mechanically stable, and these results are for it with its symmetry kept.", "A slope of under 1 eV in the volume is within the method's error, so even its sign is unsure.", "Spin–orbit coupling more than halves the gap in r²SCAN+rVV10, so these values, which leave it out, may be far off.", "The remaining notes are on the crystal's structure and ground state.", "The crystal lies 92 meV per atom above another structure of this formula, one from the Materials Project in space group F-43m.", "In r²SCAN+rVV10, a gap as narrow as this crystal's is often half the real one, or less."]}, "run_times": {"this_property": ["r²SCAN+rVV10 relaxation in a fixed cell, 7 runs (8 atoms, 160 k-points): from 5 s (1 step) to 11 s (3 steps) on 16 vCPUs (AMD EPYC), summing to 50 s.", "r²SCAN+rVV10 single point with band energies, 3 runs (8 atoms, 90 k-points, bands at 31 k-points): 6 s each on 4 vCPUs (AMD EPYC), summing to 18 s.", "Together these used 15 vCPU-minutes."]}}